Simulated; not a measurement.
{"formula": "Mg4MnNb3N8", "space_group": "R-3m", "property": "magnetic ground state among collinear orders", "method": {"name": "r²SCAN", "program": "dft", "known_error": "On metals of V to Ni other than oxides and halides in our tests, it told rightly whether a magnet has a net moment or is an antiferromagnet in 82 of 96, made strong magnets' net moments 14% too large on average, and gave moments to 13 of 22 that have no magnetic order. Its competing phases and elements may have used any of our builds. Put on one zero, their energies agreed within 0.13 meV per atom in nine of ten, but about one magnetic run in fifty ended in another state."}, "notes": ["The moments are spins alone, and a site's is that within a sphere whose radius is about 0.4 of its atom's shortest bond.", "The polarisation is averaged over about 0.1 eV.", "Moments that are too large can reverse the polarisation's sign, as they do in iron.", "In our tests r²SCAN made most magnetic metals' net moments too large, a few by over half. A weak moment can be several times too large, and even a large one may not be real."], "caution": "Some of these results are doubtful; see the notes after them.", "values": {"magnetic_order": "ferromagnetic", "kind_of_order_is_decided_in_this_method": true, "net_moment_μB_per_formula_unit": 4.23, "magnetisation_T": 0.3, "site_moments_μB": {"Mn": 3.62, "Nb": 0.03}, "spin_polarisation_at_fermi_level_percent": 37, "list_of_orders": [{"order": "spins opposed in none of the Mn–Mn pairs at 6.14 Å and all at 6.19 Å", "energy_meV_per_magnetic_atom": -3.1}, {"order": "parallel spins", "energy_meV_per_magnetic_atom": 0}, {"order": "spins opposed in 1/3 of the Mn–Mn pairs at 6.14 Å and 5/6 at 6.19 Å", "energy_meV_per_magnetic_atom": 25}, {"order": "spins opposed in 2/3 of the Mn–Mn pairs at 6.14 Å and 2/3 at 6.19 Å", "energy_meV_per_magnetic_atom": 49}]}, "structure": {"cell": {"a": 6.141, "c": 15.227}, "sites": [["Mg", "3a", 0, 0, 0], ["Mg", "9e", 0.5, 0, 0], ["Mn", "3b", 0, 0, 0.5], ["Nb", "9d", 0.5, 0, 0.5], ["N", "6c", 0, 0, 0.2472], ["N", "18h", 0.1693, 0.8307, 0.5791]], "relaxed_in": "r²SCAN", "starting_structure": "a calculated one from the Alexandria database"}, "ground_state": {"method": "r²SCAN", "program": "dft", "energy_above_hull_meV_per_atom": 77}, "notes_on_the_results": {"notes": ["By their coarse meshes of k-points, the list's energies can be several meV off.", "This is the lowest state found from seven collinear starts. The list's distances and energies, per Mn, are from rougher runs with fewer k-points, on the structure relaxed from parallel spins. With the two compared states relaxed and with the full k-points, the best other state lies 6.4 meV per Mn higher. The list leaves out further states, from +52 up.", "Without a U, r²SCAN may turn an insulating nitride with moments into a metal: in our tests HSE06 opened a gap of over 0.3 eV in 12 of 40 such metals."]}}